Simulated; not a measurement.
{"formula": "Ba2SrRhO6", "space_group": "Fm-3m", "property": "band gap and magnetic moments under pressure", "method": {"name": "r²SCAN, from cells of slightly less and more volume with the shape and atoms relaxed, at 0 K", "program": "dft", "known_error": "In our tests of r²SCAN on nine mostly stiff crystals without moments, the gap's dE/d ln V was on average 1.0 eV from the measured one and its dE/dP 7 meV per GPa, though a soft crystal's error per GPa can be many times that, and those tests say nothing of a magnet's slopes."}, "notes": ["The remaining notes are on the crystal's structure and ground state.", "r²SCAN can choose the wrong magnetic order, or give one to a crystal that really has none."], "caution": "Some of these results are doubtful; see the notes after them.", "values": {"gap_slope_with_pressure_meV_per_GPa": 9.2, "gap_slope_with_log_volume_eV": -1.02, "least_direct_gap_slope_with_log_volume_eV": -1.02, "log_moment_slope_with_log_volume": 0.12, "hydrostatic_bulk_modulus_GPa": 111}, "structure": {"cell": {"a": 8.545}, "sites": [["Ba", "8c", 0.25, 0.25, 0.25], ["Sr", "4a", 0, 0, 0], ["Rh", "4b", 0.5, 0.5, 0.5], ["O", "24e", 0.2759, 0, 0]], "relaxed_in": "r²SCAN", "starting_structure": "a calculated one from the Alexandria database"}, "ground_state": {"method": "r²SCAN", "program": "dft", "energy_above_hull_meV_per_atom": 10, "band_gap_eV": 0.45, "magnetic_order": "antiferromagnetic"}, "notes_on_the_results": {"notes": ["With 2% less and more volume (steps of 0.02 in ln V), and the shape and atoms relaxed, in the same magnetic order, the pressure changes by +2.32 and −2.11 GPa, which is a bulk modulus of 111 GPa.", "The r²SCAN gap changes by +21 meV when squeezed and by −20 meV when stretched, so dE/d ln V is −1.02 eV and dE/dP is 9.2 meV per GPa.", "The gap stays direct, so the least direct gap has nearly the same slope.", "The integral of the spin density's size, which is 0.30 μB per atom, changes by −0.25% when squeezed and by +0.24% when stretched, so d ln m/d ln V is 0.12.", "Its elastic constants didn't settle whether the structure is mechanically stable, and these results are for it with its symmetry kept.", "The remaining notes are on the crystal's structure and ground state.", "The crystal lies 10 meV per atom above another structure of this formula, one from Alexandria in space group P2_1/c.", "Without a U, the gap in r²SCAN of a compound with moments on an open d shell can be several times too narrow.", "The ground state leaves out spin–orbit coupling, which is strong on Rh, and can change or remove the moments, and with them the order and any gap."]}, "run_times": {"this_property": ["r²SCAN relaxation in a fixed cell, 5 runs (20 atoms, 108 k-points, spin-polarised): from 13 s to 30 s (both of those: 3 steps) on 16 vCPUs (Intel Xeon), summing to 1.8 min.", "r²SCAN single point with band energies, 3 runs (20 atoms, 108 k-points, bands at 16 k-points, spin-polarised): 10 to 23 s each on 16 vCPUs, summing to 45 s.", "Together these used 40 vCPU-minutes."]}}